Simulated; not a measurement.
{"formula": "Ba2PdUO6", "space_group": "C2/m", "property": "relaxed structure and formation energy", "method": {"name": "r²SCAN", "program": "dft", "known_error": "On compounds of Pa to Cm in our tests, with or without rVV10, it missed over 50 measured formation enthalpies by 0.07 to 0.08 eV per atom and 147 volumes by 2.2% on average. Its competing phases and elements may have used any of our builds. Put on one zero, their energies agreed within 0.13 meV per atom in nine of ten, but about one magnetic run in fifty ended in another state."}, "notes": ["A learned potential took the relaxation's first steps, and DFT finished it. No distortion of lower symmetry was looked for, except any that an order of spins or orbitals brings, so the crystal may be unstable against one.", "The values with spin–orbit coupling rest on a further run, with no atom moved. All the others leave it out. With Pa to Cm we haven't tested the coupling's effect on the formation energy against measurement, and it can differ much between functionals and between programs.", "The hull is built from a list of measured and predicted phases of these elements, in the same method. Most of those were relaxed by a learned potential and then loosely by DFT, which in a few left the potential's cell as it was.", "In our tests the cohesive energies of 22 transition metals missed by 0.4 eV per atom on average, and a compound carries its elements' errors in proportion.", "In our tests the cohesive energies of Th to Cm missed by up to 1 eV per atom.", "A label such as O1 counts that element's sites, in the structure's order.", "The formation energy is relative to bcc Ba, fcc Pd (ferromagnetic in r²SCAN, unlike the real metal; the moments lower that metal by about 10 meV per Pd atom), α-U and O₂ molecules.", "Our list of phases has no other structure of this formula, so none was compared.", "Uranium has no stable isotope, so this crystal is radioactive.", "Where empty 5f levels set the gap, that in r²SCAN can be far narrower than a hybrid functional's, and we haven't tested it against measurement.", "With spin–orbit coupling a gap in r²SCAN is usually too narrow, so it needn't be nearer the real one than the gap without."], "values": {"formation_energy_eV_per_atom": -2.782, "energy_above_hull_meV_per_atom": 34, "cohesive_energy_eV_per_atom": 5.85, "band_gap_eV": 1.38, "gap_is_direct": false, "least_direct_gap_eV": 1.4, "density_g_per_cm3": 7.33, "volume_Å3_per_atom": 16.21, "magnetic_order": "none", "formation_energy_with_spin_orbit_eV_per_atom": -2.809, "band_gap_with_spin_orbit_eV": 1.22, "least_direct_gap_with_spin_orbit_eV": 1.22, "dimensions_of_bonding": 3, "is_polar": false, "nearest_neighbours_Å": {"U–O": 1.99, "Pd–O": 2.02, "Ba–O": 2.63}, "neighbours": {"Ba": "8 O at 2.63 to 3.19 Å [4 more O at 3.59 to 3.68 Å]", "Pd": "4 O at 2.02 Å [PdO₄ square, angles 87 to 93°]", "U": "6 O (2 at 1.99 and 4 at 2.13 Å) [UO₆ octahedron, angles 86 to 94°]", "O1": "1 U at 1.99 Å and 4 Ba (1 at 2.63, 2 at 2.96 and 1 at 3.19 Å)", "O2": "1 Pd at 2.02 Å, 1 U at 2.13 Å and 2 Ba at 2.79 Å"}, "shortest_distances_of_other_pairs_Å": {"Ba–U": 3.67, "Ba–Pd": 3.7, "Ba–Ba": 3.87}, "lowest_mixture_of_other_formulas": [{"formula": "Ba2UO5", "space_group": "C2/c", "share_of_atoms": 0.8, "formation_energy_eV_per_atom": -3.374, "structure_is_from": "Alexandria"}, {"formula": "PdO", "space_group": "P4_2/mmc", "share_of_atoms": 0.2, "formation_energy_eV_per_atom": -0.586, "structure_is_from": "the Materials Project"}], "energy_above_that_mixture_meV_per_atom": 34}, "structure": {"cell": {"a": 11.361, "b": 5.724, "c": 5.703, "beta": 119.07}, "sites": [["Ba", "4i", 0.2472, 0, 0.7254], ["Pd", "2a", 0, 0, 0], ["U", "2d", 0, 0.5, 0.5], ["O", "4i", 0.3046, 0, 0.2314], ["O", "8j", 0.0479, 0.2431, 0.29]], "relaxed_in": "r²SCAN", "before_relaxation": {"source": "a calculated one from the Alexandria database", "space_group": "C2/m", "cell": {"a": 11.57, "b": 5.77, "c": 5.676, "beta": 117.18}, "sites": [["Ba", "4i", 0.2436, 0, 0.7213], ["Pd", "2a", 0, 0, 0], ["U", "2d", 0, 0.5, 0.5], ["O", "4i", 0.3108, 0, 0.2335], ["O", "8j", 0.0521, 0.2433, 0.2937]]}}, "notes_on_the_results": {"notes": ["Through its 8 O, Ba shares faces with 2 Ba and 1 U, edges with 2 Ba, 1 Pd and 2 U, and corners with 4 Ba, 2 Pd and 1 U. Through its 4 O, Pd shares edges with 2 Ba, and corners with 4 Ba and 4 U. Through its 6 O, U shares faces with 2 Ba, edges with 4 Ba, and corners with 2 Ba and 4 Pd.", "No moments survive from a start with parallel spins.", "The band gap is indirect, from the zone-boundary point k = (1, 0, −0.5) to the zone-boundary point k = (0.5, 0.5, −0.5). The least direct gap lies at the zone-boundary point k = (1, 0, −0.5). Here k is in the reciprocal axes of the conventional cell."]}, "run_times": {"relaxation_and_ground_state": ["The learned potential PET-OMat, first guess at the structure, which DFT may not use (10 atoms): 8 s on 4 vCPUs (AMD EPYC).", "r²SCAN single point, 3 runs (10 atoms): from 8 s (36 k-points) to 31 s (245 k-points) on 4 vCPUs (Intel Xeon), summing to 56 s.", "r²SCAN relaxation, 2 runs (10 atoms, 60 k-points): 28 s (2 steps) and 1.8 min (11 steps) on 4 vCPUs (Intel Xeon).", "r²SCAN single point with band energies, 2 runs (10 atoms, 60 k-points): 13 s (bands at 47 k-points) and 22 s (bands at 118 k-points) on 4 vCPUs (Intel Xeon).", "r²SCAN+SOC single point with band energies, 2 runs (10 atoms, 36 k-points): 4 s (bands at 11 k-points) and 9 s (with a search for the band edges over many further k-points) on 16 vCPUs (AMD EPYC).", "Together these used 19 vCPU-minutes."]}}